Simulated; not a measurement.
{"formula": "Fe4AlGe", "space_group": "Pmc2_1", "property": "orbital make-up of the electronic states", "method": {"name": "r²SCAN, with Löwdin's projections of the states", "program": "our DFT code", "known_error": "In our tests on 61 crystals, our DFT code and VASP agreed within 0.05 eV on a centre and 1 point on a share nine times in ten, but another choice of orbitals often changes a share by 10 to 60% of itself, and typically moves a centre by 0.1 eV, or by 0.3 for an early metal's d and 0.7 for a metal's p."}, "notes": ["Our DFT code projects the states on free atoms' orbitals, made orthogonal by Löwdin's method, and our own script averages over energy, so counts and shares are approximate.", "A shell's centre is the mean energy of the middle 80% of its filled states, over all its element's atoms, and its marks are the means around their 10% and 90% points. Its count includes its share of the bonds, so a formally empty shell has one too.", "Energies are from the Fermi level, and states are counted down to −12 eV, or −17 for Al 3p, Ge 4s and Ge 4p. A shell may have gaps between its marks, so its centre is a mean and needn't be a level. Weight in a distant band can pull a mark far out, and the centre too.", "Densities of states are of both spins, and are converged to about 5%, except beside narrow peaks and in dips. Those at the Fermi level are averaged over about 0.1 eV, so beside a steep edge they take in its tail.", "The rest of the states lies in shells that aren't named, such as most elements' outer s, or in no orbital, as between the atoms. Most metals' empty p shells aren't projected on, so their neighbours' counts and shares take in part of that weight.", "The remaining notes are on the crystal's structure and ground state.", "r²SCAN puts the magnetic metals Cr, Fe and Co too low in energy beside many of their compounds, so one that has been made can seem unstable, most of all where that element is among its competing phases.", "r²SCAN can give a metal moments that are too large, or that the real one lacks, and can choose the wrong order."], "structure": {"cell": {"a": 4.053, "b": 7.29, "c": 5.039}, "sites": [["Fe", "2a", 0, 0.0151, 0], ["Fe", "2a", 0, 0.341, 0.1414], ["Fe", "2b", 0.5, 0.1519, 0.7954], ["Fe", "2b", 0.5, 0.4815, 0.9372], ["Al", "2a", 0, 0.3265, 0.6511], ["Ge", "2b", 0.5, 0.1825, 0.2925]], "relaxed_in": "r²SCAN", "starting_structure": "a guess, made by putting other elements into another crystal's structure, and relaxing or resizing it with learned potentials"}, "values": {"filled_shells": {"Fe 3d": {"electrons_per_atom": 6.8, "centre_eV": -2.77, "lower_mark_eV": -4.8, "upper_mark_eV": -1.0}, "Al 3p": {"electrons_per_atom": 2.6, "centre_eV": -4.02, "lower_mark_eV": -8.2, "upper_mark_eV": -1.2}, "Ge 4s": {"electrons_per_atom": 1.4, "centre_eV": -9.98, "lower_mark_eV": -11.6, "upper_mark_eV": -4.6}, "Ge 4p": {"electrons_per_atom": 3.2, "centre_eV": -4.61, "lower_mark_eV": -7.4, "upper_mark_eV": -1.5}}, "states_at_the_fermi_level_per_eV_per_atom": 0.43, "mean_states_per_eV_per_atom_in_ranges_from_the_fermi_level": {"−1.5 to 0 eV": 0.67, "−0.3 to 0 eV": 0.47, "0 to 0.3 eV": 0.41, "0 to 1.5 eV": 0.67}, "shares_at_the_fermi_level_percent": {"Fe 3d": 72, "Ge 4p": 8, "Al 3p": 7, "Ge 4s": 1, "the rest": 12}, "states_at_the_fermi_level_per_eV_per_atom_of_its_element": {"Fe 3d": 0.47, "Al 3p": 0.19, "Ge 4s": 0.033, "Ge 4p": 0.21}}, "ground_state": {"method": "r²SCAN", "program": "our DFT code", "energy_above_hull_meV_per_atom": 49, "magnetic_order": "ferromagnetic"}, "notes_on_the_results": {"notes": ["Within 1.5 eV of the Fermi level the density of states, per eV and atom and averaged over about 0.1 eV, is highest (1.27) at the lower end of that range. Within 1.5 eV of the Fermi level it is lowest (0.41) at +0.15 eV."]}, "run_times": {"this_property": ["Our DFT code, r²SCAN single point with density of states (12 atoms, 315 k-points, 1,872-point k-mesh for the density of states, spin-polarised): 2.0 min on 16 vCPUs (AMD EPYC)."]}}